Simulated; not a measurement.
{"formula": "Ca2HfRuO6", "space_group": "P2_1/c", "property": "dielectric response", "method": {"name": "PBEsol+U (U = 3.5 eV on Ru) perturbation theory, at 0 K, in its magnetic order", "program": "dft", "known_error": "In our tests of PBEsol on magnetic insulators, nearly all with a U, the electronic permittivity was typically 17% above the measured one (17 crystals, whose mean errors ran from 5 to 40%), and the static one typically 15% off, mostly too high, and at worst by about 43% (19, many measured at room temperature), but no tested crystal had a moment on a 4d or 5d metal."}, "notes": ["HSE06, or a U, can also open a gap in a crystal that is really a metal, and an insulator's response then doesn't apply to it.", "The indices and the reflectance, at normal incidence, hold well below the gap and above the vibrations, and the polarisability is by Clausius and Mossotti's relation. A single permittivity is a mean over directions, and the single index and the reflectance follow from the mean electronic permittivity. The principal indices are listed lowest first, and the birefringence is their spread.", "Tensors have x along a and y in the plane of a and b, and a Born tensor is that of the atom at its site's listed position, with a row for each direction of the field. An element's sites are numbered in the structure's order.", "The listed frequencies are harmonic, at Γ and transverse, with each degenerate set given once. Stability away from Γ wasn't calculated.", "The remaining notes are on the crystal's structure and ground state.", "Without a U, r²SCAN can turn an insulating oxide or halide with moments into a metal.", "The magnetic orders were compared without spin–orbit coupling, which is strong on Ru, and can change which is lowest.", "r²SCAN can give a metal moments that are too large, or that the real one lacks, and can choose the wrong order."], "caution": "Some of these results are doubtful; see the notes after them.", "structure": {"cell": {"a": 5.472, "b": 5.635, "c": 9.457, "beta": 124.37}, "sites": [["Ca", "4e", 0.2677, 0.0548, 0.7526], ["Hf", "2a", 0, 0, 0], ["Ru", "2d", 0.5, 0, 0.5], ["O", "4e", 0.1596, 0.028, 0.2561], ["O", "4e", 0.2546, 0.6994, 0.0482], ["O", "4e", 0.3518, 0.2058, 0.0501]], "relaxed_in": "r²SCAN", "starting_structure": "a calculated one from the Alexandria database"}, "values": {"static_permittivity": 22.1, "electronic_permittivity": 6.17, "ionic_permittivity": 15.9, "refractive_index": 2.48, "principal_refractive_indices": [2.452, 2.483, 2.517], "birefringence": 0.065, "reflectance_below_the_gap": 0.181, "electronic_polarisability_Å3_per_formula_unit": 18.0, "static_permittivity_tensor": [[19.4, 0, 1.1], [0, 20.2, 0], [1.1, 0, 26.7]], "electronic_permittivity_tensor": [[6.02, 0, -0.06], [0, 6.16, 0], [-0.06, 0, 6.32]], "born_charges_e": [{"site": "Ca", "mean": 2.49, "tensor": [[2.51, -0.17, -0.09], [-0.18, 2.5, 0.06], [0.04, 0.18, 2.45]]}, {"site": "Hf", "mean": 6.44, "tensor": [[6.3, -0.79, 1.16], [0.53, 6.54, -0.09], [-0.83, 0.51, 6.46]]}, {"site": "Ru", "mean": 4.7, "tensor": [[4.35, 0.03, -0.17], [0.45, 4.42, -0.17], [0.72, -0.25, 5.32]]}, {"site": "O1", "mean": -2.75, "tensor": [[-1.82, -0.02, -0.24], [-0.17, -1.54, 0.13], [-0.15, 0.02, -4.9]]}, {"site": "O2", "mean": -2.68, "tensor": [[-3.07, 1.67, -0.08], [1.47, -3.22, 0.06], [0.15, -0.08, -1.74]]}, {"site": "O3", "mean": -2.62, "tensor": [[-2.94, -1.36, -0.09], [-1.48, -3.22, 0.21], [0.02, 0.25, -1.71]]}], "infrared_active_frequencies_cm-1": [93, 103, 128, 136, 149, 170, 171, 194, 204, 209, 219, 227, 237, 258, 274, 275, 289, 299, 313, 345, 354, 363, 372, 388, 404, 407, 440, 529, 536, 541, 543, 550, 552], "permittivity_that_each_adds": [0.02, 0.16, 0.1, 0.04, 1.17, 0.05, 0.34, 0.27, 0.56, 0.08, 2.99, 1.97, 1.61, 0.04, 0.16, 0.02, 0.19, 0.02, 0.08, 0.25, 0.65, 0.7, 0.17, 0.98, 0.15, 0.04, 0.1, 0.08, 0.95, 0.92, 0.11, 0.03, 0.9], "other_optical_frequencies_cm-1": [146, 168, 170, 182, 183, 209, 217, 229, 235, 267, 282, 285, 330, 336, 380, 401, 403, 437, 475, 619, 644, 728, 742, 778], "highest_polar_longitudinal_frequency_cm-1": 728}, "ground_state": {"method": "r²SCAN", "program": "dft", "energy_above_hull_meV_per_atom": 25, "magnetic_order": "ferromagnetic"}, "notes_on_the_results": {"notes": ["In r²SCAN the gap is under 0.3 eV, so the crystal was relaxed again in PBEsol+U, with a U of 3.5 eV on Ru. These results are for that crystal, and the structure that is given is the one from which it began. The new cell is 1.0% smaller, and its gap on the k-mesh is 0.80 eV.", "The k-mesh may be coarse for the vibrations. It wasn't refined further, since a small error in their forces would change the static permittivity by under 4%.", "The least direct gap is only 1.12 eV in PBEsol+U, whose gaps are usually too narrow, so the electronic permittivity and the figures that grow with it may be too large. In our tests r²SCAN's ε∞ was 7% above measurement in GaAs, but 29% in Cu₂O, whose band edge has d states.", "Of the 15.9 that the ions add to the mean permittivity, 2.99 comes from the vibration at 219 cm⁻¹ (kinetic energy 34% Hf, 33% O and 28% Ru), 1.97 from that at 227 cm⁻¹ (41% Hf, 27% O and 23% Ru) and 1.61 from that at 237 cm⁻¹ (36% Ru, 26% O, 21% Hf and 17% Ca). The lowest vibration that adds 0.1 or more is at 103 cm⁻¹ (72% Hf and 12% Ru), and adds 0.16. The polar vibrations' mean frequency, weighted by what each adds and taken over inverse squares, is 238 cm⁻¹.", "The lowest optical vibration's kinetic energy is 59% Hf, 15% O, 13% Ru and 13% Ca, and the highest one's 100% O.", "The crystal has no gap in r²SCAN, and a separate run found one of 1.44 eV in HSE06. That gap is without spin–orbit coupling, which could narrow or close it.", "With so narrow a gap the electronic permittivity can be far off.", "The structure's symmetry forbids piezoelectricity.", "The remaining notes are on the crystal's structure and ground state.", "The gap depends on the magnetic order: on the k-points of the final runs in r²SCAN, an order with opposed spins at +8.0 meV per Ru has a gap of about 0.3 eV, where the given order has none."]}, "run_times": {"this_property": ["PBEsol+U single point, 4 runs (20 atoms, spin-polarised): from 13 s (24 k-points, light settings) to 34 s (36 k-points) on 4 vCPUs (Intel Xeon), summing to 91 s.", "PBEsol+U single point, 2 runs (20 atoms, spin-polarised): 26 s (160 k-points) and 52 s (192 k-points) on 16 vCPUs (Intel Xeon).", "PBEsol+U search for the lowest filling of the orbitals, 2 runs (20 atoms, 12 k-points, spin-polarised, light settings): 18 s to 5.7 min each on 4 vCPUs (Intel Xeon).", "PBEsol+U relaxation (20 atoms, 72 k-points, spin-polarised, 13 steps): 65 s on 16 vCPUs (Intel Xeon).", "PBEsol+U single point with band energies, 3 runs (20 atoms, 160 k-points, spin-polarised): from 11 s (bands at 44 k-points) to 52 s (bands at 164 k-points) on 16 vCPUs, summing to 84 s.", "PBEsol+U DFPT Γ-point phonons, permittivity and Born charges with their ground state (20 atoms, 96 k-points, further k-points of its own for the field's response, spin-polarised): 9.8 min on 16 vCPUs (Intel Xeon).", "Together these used 4.1 vCPU-hours."]}}